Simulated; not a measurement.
{"formula": "B2S3", "space_group": "Cc", "property": "orbital make-up of the electronic states", "method": {"name": "r²SCAN, with Löwdin's projections of the states", "program": "our DFT code", "known_error": "In our tests on 61 crystals, our DFT code and VASP agreed within 0.05 eV on a centre and 1 point on a share nine times in ten, but another choice of orbitals often changes a share by 10 to 60% of itself, and typically moves a centre by 0.1 eV, or by 0.3 for an early metal's d and 0.7 for a metal's p."}, "notes": ["Our DFT code projects the states on free atoms' orbitals, made orthogonal by Löwdin's method, and our own script averages over energy, so counts and shares are approximate.", "A shell's centre is the mean energy of the middle 80% of its filled states, over all its element's atoms, and its marks are the means around their 10% and 90% points. Its count includes its share of the bonds, so a formally empty shell has one too.", "Energies are from the valence-band top, and states are counted down to −17 eV. A shell may have gaps between its marks, so its centre is a mean and needn't be a level. Weight in a distant band can pull a mark far out, and the centre too.", "The shares of the highest filled and the lowest empty state are means over any states that are degenerate with them. Those within 0.3 eV can differ, since a flatter band nearby can outweigh that state.", "The remaining notes are on the crystal's structure and ground state.", "The gap in r²SCAN is typically 20 to 30% too narrow, by our tests."], "caution": "Some of these results are doubtful; see the notes after them.", "values": {"filled_shells": {"B 2p": {"electrons_per_atom": 2.3, "centre_eV": null, "lower_mark_eV": null, "upper_mark_eV": -3.1}, "S 3p": {"electrons_per_atom": 4.2, "centre_eV": -4.38, "lower_mark_eV": -8.7, "upper_mark_eV": -1.3}}, "shares_within_0.3_eV_of_the_valence_band_top_percent": {"S 3p": 93, "B 2p": 2, "the rest": 4}, "shares_within_0.3_eV_of_the_conduction_band_bottom_percent": {"B 2p": 36, "S 3p": 22, "the rest": 43}, "shares_of_the_highest_filled_state_percent": {"S 3p": 94, "B 2p": 2, "the rest": 4}, "shares_of_the_lowest_empty_state_percent": {"B 2p": 46, "S 3p": 26, "the rest": 28}}, "structure": {"cell": {"a": 9.799, "b": 5.571, "c": 6.067, "beta": 120.64}, "sites": [["B", "4a", 0, 0.0605, 0], ["B", "4a", 0.1638, 0.4063, 0.4905], ["S", "4a", 0.0453, 0.4024, 0.1119], ["S", "4a", 0.1914, 0.1027, 0.6319], ["S", "4a", 0.3693, 0.431, 0.1253]], "relaxed_in": "r²SCAN", "starting_structure": "a calculated one from the Open Quantum Materials Database"}, "ground_state": {"method": "r²SCAN", "program": "our DFT code", "energy_above_hull_meV_per_atom": 80, "magnetic_order": "none"}, "notes_on_the_results": {"notes": ["Part of B 2p lies far down, among the s bands, which pull its lower mark down to −14.9 eV, and can pull its centre too, which comes out at −7.55 eV, so neither is given as a value.", "The rest of the states lies in shells that aren't named, such as most elements' outer s, or in no orbital, as between the atoms. At the conduction-band bottom it is so large that the named shells are a poor description.", "The remaining notes are on the crystal's structure and ground state.", "The crystal lies 80 meV per atom above another structure of this formula, one from our own calculations in space group Cm, whose strongest bonds, judged by their lengths, form layers.", "Another structure of this formula, a measured one (COD 1510827) in space group P2_1/c, whose strongest bonds, judged by their lengths, form layers, lies 73 meV per atom below the crystal."]}, "run_times": {"this_property": ["Our DFT code, r²SCAN single point with density of states (10 atoms, 180 k-points, 1,859-point k-mesh for the density of states): 19 s on 16 vCPUs (AMD EPYC)."]}}